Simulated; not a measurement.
{"formula": "La3RhAuO", "space_group": "P2_1/m", "property": "plasma frequency and Fermi velocity", "method": {"name": "r²SCAN", "program": "The DFT code and BoltzTraP2 26.3.1", "known_error": "In our tests on 28 metals, its plasma frequencies missed the measured ones by 13% in the median and were mostly too high, most of all in the magnets Fe and FeSn, at 1.7 and 2.6 times the measured."}, "notes": ["BoltzTraP2 interpolated the bands from 3566 irreducible k-points. The sums over the Fermi surface are at 300 K, without spin–orbit coupling. The plasma frequency is Drude's, unscreened. All electrons are taken to have one mean free path λ, which isn't calculated. Correlations that make electrons heavier are left out."], "values": {"plasma_frequency_eV": 1.88, "rms_fermi_velocity_1e5_m_per_s": 2.59, "resistivity_times_mean_free_path_1e-16_ohm_m2": 39.5, "lowest_plasma_frequency_eV": 1.47, "highest_plasma_frequency_eV": 2.16, "resistivity_times_mean_free_path_along_best_axis_1e-16_ohm_m2": 31.5, "resistivity_times_mean_free_path_along_worst_axis_1e-16_ohm_m2": 57.4}, "structure": {"cell": {"a": 8.66, "b": 4.16, "c": 9.182, "beta": 101.16}, "sites": [["La", "2e", 0.0691, 0.25, 0.3324], ["La", "2e", 0.3152, 0.25, 0.9758], ["La", "2e", 0.6217, 0.25, 0.3564], ["Rh", "2e", 0.1554, 0.25, 0.6474], ["Au", "2e", 0.6746, 0.25, 0.725], ["O", "2e", 0.5854, 0.25, 0.0918]], "relaxed_in": "r²SCAN", "starting_structure": "a calculated one from the Alexandria database"}, "ground_state": {"method": "r²SCAN", "program": "dft", "energy_above_hull_meV_per_atom": 48, "magnetic_order": "none"}, "notes_on_the_results": {"notes": ["The plasma frequency is 2.16 eV along b, 1.93 at 4° from a and 1.47 at 4° from the normal to the ab plane, with a root mean square of 1.88. On their own k-mesh, these sums have 0.54 states per eV and atom at the Fermi level.", "The resistivity times λ is 31.5 × 10⁻¹⁶ Ω m² along b, 37.3 along a and 57.4 normal to the ab plane, with a harmonic mean of 39.5."]}, "run_times": {"this_property": ["r²SCAN single point with band energies, 13 runs (12 atoms, 150 k-points): from 15 s (bands at 72 k-points) to 60 s (bands at 892 k-points) on 16 vCPUs (AMD EPYC), summing to 8.2 min.", "BoltzTraP2, band interpolation and Boltzmann transport, 4 runs (12 atoms): from 4 s (7 bands, 72 irreducible k-points) to 10 s (8 bands, 1,301 irreducible k-points) on 4 vCPUs (AMD EPYC), summing to 22 s.", "BoltzTraP2, band interpolation and Boltzmann transport (12 atoms, 8 bands, 3,566 irreducible k-points): 50 s on 32 vCPUs (AMD EPYC).", "Together these used 2.7 vCPU-hours."]}}